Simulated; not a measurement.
{"formula": "KBaAg2Te4", "space_group": "I4mm", "property": "optical response and colour of a metal", "method": {"name": "r²SCAN+rVV10", "program": "dft", "known_error": "In our tests on 21 metals, its reflectance near 633 nm missed the measured one by 4 percentage points in the median, but by 19 to 28 in copper, TiN and AuAl₂, and in an earlier test by 38 in VN."}, "notes": ["The spectrum is that of independent particles, without local fields or spin–orbit coupling. The free electrons' damping isn't calculated, but taken as 0.1 eV. The transitions between bands are smeared by 0.1 eV, and their lifetimes, which would smooth peaks and dips, are left out.", "A reflectance is a flat surface's at normal incidence, and the colour is that of its mirror reflection in daylight. They and ε are means over polarisations. The film is free-standing and has that mean ε, and the sunlight is AM1.5G. The sphere is far smaller than the wavelength, and a value for a range is a mean over photon energy. The dip is the lowest clear local minimum from 390 to 750 nm, and its place is only rough.", "r²SCAN+rVV10 puts the filled d bands of Ag too high, so any transitions from them begin too low, in a true metal by some tenths of an eV.", "The lowest plasmon is taken as the first energy at which ε₁ rises through zero with an ε₂ under 2, or under 5 if that zero is sharp. The strongest peak of energy loss can lie far higher."], "values": {"unscreened_plasma_energy_of_free_electrons_eV": 4.46, "least_unscreened_plasma_energy_over_polarisations_eV": 0.12, "polarisation_of_plasmon_and_onset": "across c", "lowest_plasmon_eV": 2.11, "interband_onset_eV": null, "width_of_clear_window_above_plasmon_eV": 0.09, "reflectance_percent": {"450 nm": 19, "550 nm": 13, "633 nm": 45, "650 nm": 52}, "permittivity_at_633_nm": {"ε1": 1.6, "ε2": 0.8}, "dip_in_reflectance": {"wavelength_nm": 550, "reflectance_percent": 13}, "interband_ε2": {"0.5 eV": 13, "0.75 eV": 3.6, "1 eV": 1.7, "1.25 eV": 0.92, "1.5 eV": 0.94, "2 eV": 0.57, "3 eV": 3.2, "5 eV": 8.1}, "colour_CIELAB": {"L*": 50, "a*": 31, "b*": -1, "C*": 31}, "sunlight_absorbed_by_an_opaque_piece_percent": 51, "daylight_through_a_10_nm_film_percent": 87, "width_of_hyperbolic_range_eV": 1.7, "absorption_of_a_small_sphere_in_water_um2_per_um3": {"400 to 700 nm": 19, "700 to 1350 nm": 11}, "mean_interband_ε2_from_800_to_2500_nm": 2.8}, "structure": {"cell": {"a": 4.527, "c": 23.955}, "sites": [["K", "2a", 0, 0, 0], ["Ag", "4b", 0, 0.5, 0.1302], ["Ba", "2a", 0, 0, 0.7629], ["Te", "2a", 0, 0, 0.2089], ["Te", "2a", 0, 0, 0.5594], ["Te", "4b", 0, 0.5, 0.3794]], "relaxed_in": "r²SCAN+rVV10", "starting_structure": "a calculated one from the Materials Project"}, "ground_state": {"method": "r²SCAN+rVV10", "program": "dft", "energy_above_hull_meV_per_atom": 0, "magnetic_order": "none"}, "notes_on_the_results": {"notes": ["The free electrons' plasma energy is 4.46 eV (5.5 across c and 0.1 along c). The plasmon is given for light polarised across c, where the crystal conducts best. With the transitions between bands, the lowest plasmon lies at 2.11 eV, where that polarisation's ε₁ rises through zero and ε₂, with the free electrons' part, is 1.2. By axis, the lowest plasmons are: 2.11 eV across c and none under 8 eV along c.", "Up to 8 eV, the mean ε₂ of the transitions between bands has a local peak of 8.6 at 4.1 eV. For light polarised across c, the ε₂ of the transitions between bands is already over 1 at 0.3 eV, the lowest energy that is looked at, so no onset is given. But it falls under 1 higher up. Counting only energies below 5 eV, it stays there longest from 1.35 eV, and that stretch ends at 2.20 eV. It stays under 1 from the plasmon up to 2.20 eV, which is a clear window of 0.09 eV, less than the transitions are smeared by.", "At 633 nm, by axis, ε is −1.5 + 1.0i across c and 7.9 + 0.31i along c. Depending on the polarisation, it reflects 56% across c and 23% along c, a contrast of 33 points.", "Between 0.5 and 5 eV, a small sphere of it in water absorbs with its most prominent peak at 1.80 eV, where its cross-section for each volume is 126 μm² per μm³ and ε is −3.5 + 1.0i for the polarisation that absorbs most. The sphere's plasmon needs ε₁ near −3.5 and a small ε₂.", "From 0.3 eV, the lowest energy that is looked at, to 2.00 eV the crystal is hyperbolic: ε₁ is negative for one polarisation and positive for another, and in both larger in size than ε₂. The loss matters least at 1.20 eV, where ε is −18 + 3.0i across c and 7.5 + 0.40i along c. Its upper end is set by the negative ε₁, and just beyond it ε is −0.98 + 1.1i across c.", "The remaining notes are on the crystal's structure and ground state.", "Spin–orbit coupling takes the ground state's density of states at the Fermi level from 0.24 to 0.18 per eV per atom."]}, "run_times": {"this_property": ["r²SCAN+rVV10 single point with independent-particle optics (8 atoms, 256 k-points, 72 empty bands, k·p interpolation between the k-points): 33 min on 4 vCPUs (Intel Xeon 6975P-C)."]}}